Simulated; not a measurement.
{"formula": "C23H32N4", "space_group": "P1", "property": "spin–orbit splittings at the band edges", "method": {"name": "r²SCAN with spin–orbit coupling", "program": "dft", "known_error": "In our tests on 11 semiconductors with no atom heavier than tellurium, r²SCAN's split-off energies were typically 5% under the measured ones (in Carrier and Wei, arXiv:cond-mat/0403409), while its gaps are usually too narrow, and its spin splittings have had only one test against measurement (Sakano et al., arXiv:1205.3005)."}, "notes": ["The bands, and so the gap, were made self-consistent with spin–orbit coupling, with no atom moved.", "Coordinates of k are in the reciprocal axes of the conventional cell.", "The remaining notes are on the crystal's structure and ground state.", "In a crystal of molecules, the gap in r²SCAN+rVV10 was typically 35 to 45% narrower than by G₀W₀ in our tests."], "structure": {"cell": {"a": 7.95, "b": 8.28, "c": 8.417, "alpha": 78.66, "beta": 65.48, "gamma": 79.9}, "sites": [["C", "1a", 0, 0, 0], ["C", "1a", 0.0025, 0.0287, 0.8274], ["C", "1a", 0.0587, 0.1411, 0.5242], ["C", "1a", 0.0829, 0.1435, 0.6776], ["C", "1a", 0.1876, 0.4334, 0.0701], ["C", "1a", 0.2513, 0.5719, 0.4193], ["C", "1a", 0.2941, 0.668, 0.8334], ["C", "1a", 0.3934, 0.8734, 0.1702], ["C", "1a", 0.44, 0.5763, 0.2767], ["C", "1a", 0.4732, 0.853, 0.5692], ["C", "1a", 0.4749, 0.4301, 0.7892], ["C", "1a", 0.5337, 0.2523, 0.8276], ["C", "1a", 0.5585, 0.5481, 0.652], ["C", "1a", 0.5736, 0.452, 0.2143], ["C", "1a", 0.5797, 0.2723, 0.2824], ["C", "1a", 0.6806, 0.6958, 0.0437], ["C", "1a", 0.7396, 0.537, 0.5005], ["C", "1a", 0.8204, 0.815, 0.9886], ["C", "1a", 0.8534, 0.4398, 0.9398], ["C", "1a", 0.8751, 0.9082, 0.6607], ["C", "1a", 0.8873, 0.872, 0.0966], ["C", "1a", 0.8922, 0.9104, 0.8196], ["C", "1a", 0.9558, 0.0228, 0.5151], ["H", "1a", 0.07, 0.0655, 0.0501], ["H", "1a", 0.0584, 0.5146, 0.1164], ["H", "1a", 0.1213, 0.2293, 0.4083], ["H", "1a", 0.1646, 0.2337, 0.6822], ["H", "1a", 0.1566, 0.3147, 0.0577], ["H", "1a", 0.1443, 0.6312, 0.3702], ["H", "1a", 0.1806, 0.7599, 0.8922], ["H", "1a", 0.2572, 0.4155, 0.1611], ["H", "1a", 0.2205, 0.4452, 0.4763], ["H", "1a", 0.2346, 0.6394, 0.5255], ["H", "1a", 0.2725, 0.8936, 0.2912], ["H", "1a", 0.3398, 0.9278, 0.5966], ["H", "1a", 0.3456, 0.8619, 0.0673], ["H", "1a", 0.4332, 0.1737, 0.8337], ["H", "1a", 0.471, 0.9813, 0.1266], ["H", "1a", 0.4427, 0.239, 0.3758], ["H", "1a", 0.5333, 0.8306, 0.4321], ["H", "1a", 0.5488, 0.2248, 0.9537], ["H", "1a", 0.566, 0.9172, 0.5952], ["H", "1a", 0.631, 0.1933, 0.1783], ["H", "1a", 0.6349, 0.7002, 0.933], ["H", "1a", 0.6677, 0.2161, 0.7262], ["H", "1a", 0.6753, 0.2388, 0.3505], ["H", "1a", 0.7253, 0.5699, 0.3742], ["H", "1a", 0.8077, 0.411, 0.5068], ["H", "1a", 0.7804, 0.4455, 0.8521], ["H", "1a", 0.7985, 0.816, 0.6525], ["H", "1a", 0.8315, 0.6191, 0.504], ["H", "1a", 0.893, 0.3104, 0.9785], ["H", "1a", 0.8554, 0.8252, 0.2344], ["H", "1a", 0.9412, 0.0214, 0.3926], ["H", "1a", 0.9784, 0.5031, 0.8642], ["N", "1a", 0.311, 0.5086, 0.8994], ["N", "1a", 0.4422, 0.6943, 0.6828], ["N", "1a", 0.5136, 0.7296, 0.2012], ["N", "1a", 0.7393, 0.521, 0.0932]], "relaxed_in": "r²SCAN+rVV10", "starting_structure": "a measured one from the Crystallography Open Database"}, "values": {"r²SCAN_gap_without_the_coupling_eV": 2.45, "r²SCAN_gap_with_the_coupling_eV": 2.45, "valence_top_at": "zone-boundary point k = (0.5, 0.5, 0.5)", "conduction_bottom_at": "zone-boundary point k = (0.5, 0, 0.5)", "valence_spin_splitting_meV": 0, "valence_spin_splitting_coefficient_α_eV_Å": "under 0.05", "conduction_spin_splitting_meV": 0, "conduction_spin_splitting_coefficient_α_eV_Å": "under 0.05"}, "ground_state": {"method": "r²SCAN+rVV10", "program": "dft", "energy_above_hull_meV_per_atom": 154, "magnetic_order": "none"}, "notes_on_the_results": {"notes": ["Without the coupling, neither edge is a threefold level that lies clear of the other bands, so no split-off energy is given.", "Spins at the valence edge: the band's two branches lie within 1 meV of each other. Near the zone-boundary point k = (0.5, 0.5, 0.5) they have no splitting that is linear in k, or one with a coefficient under 0.05 eV Å.", "Spins at the conduction edge: the band's two branches lie within 1 meV of each other. Near the zone-boundary point k = (0.5, 0, 0.5) they have no splitting that is linear in k, or one with a coefficient under 0.05 eV Å.", "The remaining notes are on the crystal's structure and ground state.", "Its volume ends 5% smaller than in the measured structure from which it began. The calculation leaves out thermal and zero-point expansion."]}, "run_times": {"this_property": ["r²SCAN single point, 2 runs (59 atoms): 13 s (3×3×3 k-mesh) and 31 s (96 k-points) on 16 vCPUs (AMD EPYC).", "r²SCAN single point with band energies, 3 runs (59 atoms, 3×3×3 k-mesh): from 18 s (bands at 30 k-points) to 47 s (bands at 107 k-points) on 16 vCPUs (AMD EPYC), summing to 91 s.", "r²SCAN+SOC single point with band energies (59 atoms, 3×3×3 k-mesh, with a search for the band edges over many further k-points): 88 s on 16 vCPUs (AMD EPYC).", "Together these used 59 vCPU-minutes."]}}